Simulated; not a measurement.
{"formula": "Y8RuGa2", "space_group": "C2/m", "property": "Mössbauer parameters", "of": {"nucleus": "99Ru"}, "method": {"name": "r²SCAN", "program": "dft", "known_error": "In our tests its isomer shifts missed 11 measured ones by 0.06 mm/s on average, of a range of 1.9."}, "notes": ["The parameters are for atoms at rest. Velocities are for the γ ray of 89.4 keV. The coupling is eQVzz, for the excited level's tabulated quadrupole moment Q of +231 mb (Stone, IAEA, INDC(NDS)-0833, 2021).", "The hyperfine field rests on the calculated magnetic order, leaves out its orbital and dipolar parts, which can be as large, and isn't given as a value. In our tests on two oxides, with parallel spins, it was 0.9 and 2.9 times the measured one.", "The isomer shift is against Ru metal, from the density at the nucleus by a straight line that is fitted to the measured shifts of 11 sites. Four of those are complex ions, which we calculated in salts of our own choice. We haven't compared this nucleus's calculated couplings with measured ones.", "The gradients are those of the magnetic state, whose order, uneven filling of the orbitals or slight distortion can give a site a gradient or an asymmetry that the structure's symmetry forbids."], "caution": "The crystal's structure or ground state is in some doubt; see the notes after the results.", "structure": {"cell": {"a": 18.289, "b": 4.985, "c": 6.653, "beta": 104.05}, "sites": [["Y", "4i", 0.0879, 0, 0.4467], ["Y", "4i", 0.1542, 0, 0.9728], ["Y", "4i", 0.2928, 0, 0.6813], ["Y", "4i", 0.4748, 0, 0.2106], ["Ru", "2a", 0, 0, 0], ["Ga", "4i", 0.3135, 0, 0.256]], "relaxed_in": "r²SCAN", "starting_structure": "a calculated one from the Alexandria database"}, "values": {"sites": {"Ru": {"isomer_shift_mm_per_s": 0.19, "quadrupole_coupling_mm_per_s": -0.07, "Vzz_1e21_V_per_m2": -0.96, "asymmetry": 0.5, "Vzz_axis": "along c", "contact_hyperfine_field_T": null}}}, "ground_state": {"method": "r²SCAN", "program": "dft", "energy_above_hull_meV_per_atom": 76, "magnetic_order": "ferromagnetic", "kind_of_order_is_decided_in_this_method": false}, "notes_on_the_results": {"notes": ["At Ru the calculation gives a contact hyperfine field of +4.8 T, counted as positive along the crystal's net spin moment.", "By Löwdin's projections, Ru's d orbitals hold 7.56 electrons, and dxy + dx²−y² − (dxz + dyz)/2 − dz² is +0.01, with z along the axis of Vzz. These counts move charge from anions to cations, so they compare only between sites with like neighbours, and to about 0.03 electron. A positive imbalance makes Vzz more positive, but uneven p orbitals, which aren't counted, often outweigh it.", "The remaining notes are on the crystal's structure and ground state.", "The magnetic order is undecided, since the lowest states are too close to rank with confidence. DFT often gives a metal weak moments that the real one lacks, so this one's may not be real."]}, "run_times": {"this_property": ["r²SCAN single point with electric field gradients, 2 runs (11 atoms, spin-polarised): 51 s (320 k-points) and 1.7 min (756 k-points) on 16 vCPUs (AMD EPYC).", "r²SCAN single point (11 atoms, 320 k-points, spin-polarised): 59 s on 16 vCPUs (AMD EPYC).", "Together these used 57 vCPU-minutes."]}}